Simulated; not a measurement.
{"formula": "LiAgGeF6", "space_group": "P-31c", "property": "orbital make-up of the electronic states", "method": {"name": "r²SCAN, with Löwdin's projections of the states", "program": "our DFT code", "known_error": "In our tests on 61 crystals, our DFT code and VASP agreed within 0.05 eV on a centre and 1 point on a share nine times in ten, but another choice of orbitals often changes a share by 10 to 60% of itself, and typically moves a centre by 0.1 eV, or by 0.3 for an early metal's d and 0.7 for a metal's p."}, "notes": ["Our DFT code projects the states on free atoms' orbitals, made orthogonal by Löwdin's method, and our own script averages over energy, so counts and shares are approximate.", "A shell's centre is the mean energy of the middle 80% of its filled states, over all its element's atoms, and its marks are the means around their 10% and 90% points. Its count includes its share of the bonds, so a formally empty shell has one too.", "What a shell has below the lowest energy that is counted, as in the 2s bands of N, O and F, is left out, so its count can be short.", "Energies are from the valence-band top, and states are counted down to −12 eV, or −17 for Ge 4s. A shell may have gaps between its marks, so its centre is a mean and needn't be a level. Weight in a distant band can pull a mark far out, and the centre too.", "The shares of the highest filled and the lowest empty state are means over any states that are degenerate with them. Those within 0.3 eV can differ, since a flatter band nearby can outweigh that state.", "The remaining notes are on the crystal's structure and ground state.", "r²SCAN puts Cu's and Ag's filled d levels too high, so such a compound's gap is typically 1 to 2 eV too narrow, and can close."], "caution": "Some of these results are doubtful; see the notes after them.", "values": {"filled_shells": {"Ag 4d": {"electrons_per_atom": 10.0, "centre_eV": -0.54, "lower_mark_eV": -1.5, "upper_mark_eV": -0.1}, "Ge 4s": {"electrons_per_atom": 0.5, "centre_eV": -9.13, "lower_mark_eV": -9.2, "upper_mark_eV": -9.1}, "Ge 4p": {"electrons_per_atom": 0.7, "centre_eV": -6.44, "lower_mark_eV": -6.6, "upper_mark_eV": -5.3}, "F 2p": {"electrons_per_atom": 5.6, "centre_eV": -4.4, "lower_mark_eV": -6.7, "upper_mark_eV": -3.2}}, "shares_within_0.3_eV_of_the_valence_band_top_percent": {"Ag 4d": 88, "F 2p": 10, "the rest": 1}, "shares_within_0.3_eV_of_the_conduction_band_bottom_percent": {"Ge 4s": 14, "F 2p": 7, "the rest": 78}, "shares_of_the_highest_filled_state_percent": {"Ag 4d": 85, "F 2p": 14, "the rest": 1}, "shares_of_the_lowest_empty_state_percent": {"Ge 4s": 14, "F 2p": 6, "the rest": 80}}, "structure": {"cell": {"a": 5.09, "c": 10.406}, "sites": [["Li", "2c", "1/3", "2/3", 0.25], ["Ag", "2b", 0, 0, 0], ["Ge", "2d", "2/3", "1/3", 0.25], ["F", "12i", 0.0308, 0.3858, 0.6516]], "relaxed_in": "r²SCAN", "starting_structure": "a calculated one from the Alexandria database"}, "ground_state": {"method": "r²SCAN", "program": "our DFT code", "energy_above_hull_meV_per_atom": 7, "magnetic_order": "none"}, "notes_on_the_results": {"notes": ["The rest of the states lies in shells that aren't named, such as most elements' outer s, or in no orbital, as between the atoms. At the conduction-band bottom it is so large that the named shells are a poor description. Most metals' empty p shells aren't projected on, so their neighbours' counts and shares take in part of that weight."]}, "run_times": {"this_property": ["Our DFT code, r²SCAN single point with density of states (18 atoms, 108 k-points, 1,014-point k-mesh for the density of states): 16 s on 16 vCPUs (Intel Xeon)."]}}